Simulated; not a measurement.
{"formula": "CdSnP2", "space_group": "I-42d", "property": "the elastic constants, and the bulk, shear and Young's moduli, in a hybrid", "method": {"name": "small strains in a hybrid, starting from the crystal as relaxed in r²SCANh", "program": "dft", "run_in": "r²SCANh", "as_run": ["The DFT code strained the relaxed crystal in r²SCANh. Its stresses are corrected for a coarse k-mesh by runs of r²SCAN."], "in_general": "The crystal is strained slightly along each independent direction, in the hybrid that relaxed it and its own magnetic order. Each cell's atoms are relaxed on a coarse k-mesh, and r²SCAN's change of stress on a fine one corrects for that, except in a magnetic or correlated insulator, or where a strain nearly closes r²SCAN's gap. The moduli are Hill's means at 0 K. The DFT code relaxes the crystal and each strained cell's atoms, and gives the stresses. Our own scripts combine them and fit the constants."}, "notes": ["The DFT code strained the relaxed crystal in r²SCANh. Its stresses are corrected for a coarse k-mesh by runs of r²SCAN."], "structure": {"cell": {"a": 5.922, "c": 11.564}, "sites": [["Cd", "4a", 0, 0, 0], ["Sn", "4b", 0, 0, 0.5], ["P", "8d", 0.2585, 0.25, 0.125]], "relaxed_in": "r²SCANh", "starting_structure": "a calculated one from the Materials Project"}, "values": {"bulk_modulus_in_GPa": 67, "shear_modulus_in_GPa": 33, "Young's_modulus_in_GPa": 84}, "notes_on_the_results": {"notes": ["Elastic constants in GPa (atoms relaxed under strains of about 1%, x along a and y in the plane of a and b): C₁₁ = 95.9, C₁₂ = 52.3, C₁₃ = 53.8, C₃₃ = 93.8, C₄₄ = 44.6, C₆₆ = 43.2.", "A polycrystal, by Hill's mean: bulk modulus 67.3 GPa, shear modulus 32.7 GPa, Young's modulus 84.5 GPa, Poisson's ratio 0.29.", "Held at the hybrid's lattice and not its own, and with its atoms relaxed, r²SCAN gives a bulk modulus of 66.9 GPa and a shear modulus of 31.5 GPa."]}, "run_times": {"this_calculation": ["r²SCAN relaxation in a fixed cell for the elastic constants (8 atoms, 245 k-points, 3 steps): 41 s on 4 vCPUs (AMD EPYC).", "r²SCAN relaxation in a fixed cell for the elastic constants, 4 runs (8 atoms, 245 k-points): from 35 s (5 steps) to 38 s (4 steps) on 16 vCPUs, summing to 2.5 min.", "r²SCANh relaxation in a fixed cell for the elastic constants, 4 runs (8 atoms, 75 k-points): from 1.7 min (1 step) to 3.9 min (2 steps) on 16 vCPUs, summing to 12 min.", "r²SCAN single point for the elastic constants, 8 runs (8 atoms): from 7 s (75 k-points) to 20 s (245 k-points) on 4 vCPUs (AMD EPYC), summing to 1.7 min.", "Together these used 4.0 vCPU-hours."]}}